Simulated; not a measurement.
{"material": "amorphous Zr₃₆Hf₃₅La₂₉ oxide", "nominal_atomic_percent": {"Hf": 12.26, "La": 10.16, "O": 64.97, "Zr": 12.61}, "how_its_cells_were_made": "The learned potential PET-MAD-S 1.6 cooled 6 melts of about 98 atoms (starting temperature 4100 to 4500 K) at 91 to 99 K/ps, with its pressure corrected to DFT's, to 45% of their starting temperature, and then to 300 K in a few ps. VASP, in r²SCAN+rVV10 without spin, then relaxed each glass's atoms and volume at 0 K. Springs kept the hot anions from pairing. So fast a quench leaves more disorder than a real glass has, and the composition may really crystallise or unmix.", "cell": "Number 6 of 6. One cell's values scatter about the glass's.", "atoms_in_the_cell": {"Hf": 12, "La": 10, "O": 63, "Zr": 12}, "structure": {"method": "A learned potential's quench, last relaxed in r²SCAN+rVV10 by our DFT code.", "cubic_cell_side_angstrom": 11.182, "positions_angstrom": {"Hf": [[5.69, 10.41, 2.58], [6.25, 10.49, 7.8], [0.46, 9.48, 6.81], [5.03, 9.59, 10.74], [1.1, 6.52, 1.24], [6.35, 3.26, 8.52], [2.98, 3.59, 6.85], [10.11, 0.59, 0.43], [7.11, 0.83, 10.45], [11.03, 3.82, 5.07], [4.4, 7.15, 2.36], [8.73, 8.71, 9.38]], "La": [[6.48, 2.77, 1.9], [5.16, 1.34, 5.23], [9.15, 1.1, 7.33], [7.99, 9.5, 5.14], [4.96, 6.6, 7.77], [1.04, 6.28, 8.22], [1.39, 9.55, 3.03], [9.51, 3.83, 10.15], [0.97, 9.21, 10.45], [3.75, 4.08, 10.72]], "O": [[3.26, 8.06, 4.12], [10.16, 10.5, 6.25], [5.27, 8.72, 1.38], [5.81, 7.03, 3.83], [9.19, 1.2, 9.74], [3.12, 10.23, 10.64], [7.01, 9.97, 9.92], [2.24, 2.04, 7.78], [5.81, 5.03, 9.45], [1.34, 6.84, 10.47], [11.17, 8.24, 1.36], [5.19, 10.06, 4.51], [8.21, 1.44, 0.86], [5.68, 0.11, 0.67], [6.32, 0.98, 3.26], [1.31, 4.07, 3.7], [3.1, 1.81, 10.31], [4.98, 11.11, 9.28], [2.08, 4.62, 1.2], [4.13, 2.63, 1.5], [10.2, 5.31, 8.48], [0.84, 6.67, 3.53], [6.7, 5.39, 6.45], [8.81, 7.5, 6.07], [5.18, 5.85, 0.95], [1.35, 4.8, 6.22], [3.04, 2.56, 5.06], [8.16, 9.74, 7.78], [7.51, 9.51, 2.78], [4.94, 2.97, 7.19], [7.08, 0.26, 6.14], [3.51, 10.77, 2.39], [0.97, 11.18, 0.64], [3.01, 7.59, 6.76], [5.57, 8.77, 6.94], [3.02, 4.88, 8.54], [6.14, 2.64, 10.47], [1.87, 9.96, 5.41], [10.57, 2.32, 6.09], [4.17, 11.04, 6.92], [8.11, 7.8, 0.17], [8.2, 3.73, 8.06], [10.16, 8.99, 3.94], [5.18, 3.39, 3.9], [10.67, 8.48, 8.57], [1.53, 10.34, 8.32], [9.73, 5.23, 5.5], [7.83, 6.89, 8.85], [2.61, 7.78, 1.59], [4.01, 5.31, 5.86], [10.02, 3.66, 3.15], [10.9, 2.48, 0.28], [1.8, 1.98, 2.26], [5.24, 7.75, 9.92], [0.56, 7.52, 6.06], [9.93, 10.77, 2.12], [7.34, 4.59, 3.34], [7.89, 4.84, 0.46], [6.94, 1.29, 8.42], [3.61, 5.5, 3.38], [9.72, 9.86, 10.84], [10.63, 5.16, 1.0], [9.08, 6.97, 2.87]], "Zr": [[5.79, 5.23, 4.59], [0.46, 3.47, 1.86], [6.65, 6.45, 10.81], [2.89, 0.83, 0.92], [10.29, 7.15, 4.63], [8.87, 5.16, 2.24], [2.4, 6.41, 4.99], [3.82, 9.28, 5.78], [9.21, 8.93, 1.79], [3.2, 3.42, 3.21], [8.59, 5.78, 7.21], [3.05, 0.49, 8.68]]}}, "density": {"method": "The volume that VASP's r²SCAN+rVV10 gave after the learned potential's quench.", "known_error": "It was 4% from the measured density (root mean square) in 45 oxide glasses and dense films.", "g_per_cm3": 6.69}, "thermal_conductivity": {"method": "Calculated by the harmonic theory of Allen and Feldman, in r²SCAN+rVV10 without spin, by our plane-wave PAW DFT code. That relaxed the cell's atoms again at its volume, to 0.003 eV/Å, and found its force constants by perturbation theory, at 500 eV and Γ. They were interpolated to 4×4×4 wavevectors, with the long-ranged forces of the Born charges. A mode's diffusivity sums its couplings to the others by the heat flux, and we gave that sum's delta function a Gaussian's standard deviation of 1.1 meV, which is four spacings of the lower half of the modes. The modes have Bose–Einstein statistics, and the structure is frozen at every temperature. Anharmonicity, the long free paths of sound waves, any electrons' heat and a film's interfaces are left out.", "known_error": "It usually reads low, and it failed its check on films. For about 55 bulk oxide glasses at room temperature, it gave a median 0.8 of the measured value, and 0.65 to 1.1 for eight in ten. About a quarter of those were measured as diffusivities, which we multiplied by our own heat capacities. For 19 oxide and nitride films the median was 0.8 too, but that range was 0.5 to 1.6, and it predicted the changes between one laboratory's films no better than assuming none. In–Zn and In–Ga–Zn oxides read 0.45 to 0.75, and no oxide of Hf or Zr could be checked. Other temperatures are nearly unchecked, and the cold values can be much lower still, as Si₃N₄'s was at 100 K.", "at_300_k_w_per_m_k": 0.759, "along_x_y_and_z_at_300_k_w_per_m_k": [0.75, 0.711, 0.815], "by_temperature_w_per_m_k": {"100 K": 0.395, "150 K": 0.539, "200 K": 0.64, "250 K": 0.71, "300 K": 0.759, "400 K": 0.818, "500 K": 0.849, "600 K": 0.868}}, "dielectric_response": {"method": "Perturbation theory in r²SCAN+rVV10 by our DFT code, on a shifted 2×2×2 mesh, with the ions' part from the harmonic modes at Γ. One soft mode can dominate that part in a cell.", "known_error": "These weren't themselves checked against measurements. In 356 oxide cells both constants were a median 2% above those of a method in VASP, whose static constant erred by about 25% against measured oxides. That one was 1.6 to 1.8 times too high for five of nine films with much La or Zr, and only 0.4 to 0.6 of the four highest measured constants, those of Nb₂O₅, SrTa₂O₆, LaLuO₃ and a bismuth borate.", "electronic_dielectric_constant": 4.2, "static_dielectric_constant": 19.8, "mean_born_charges_e": {"Hf": 4.83, "La": 4.21, "O": -2.54, "Zr": 4.99}}, "run_times": ["r²SCAN+rVV10 relaxation, perturbation theory with a field and Allen–Feldman sums in our DFT code (97 atoms): 736 s on 16 vCPUs (AMD EPYC)."]}